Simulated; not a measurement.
{"formula": "TaCl5", "space_group": "C2/m", "property": "relaxed structure and ground state", "method": {"name": "HSEsol", "program": "dft", "in_general": "The crystal is relaxed with density functional theory in a plane-wave PAW code, using HSEsol, a hybrid of PBEsol with a quarter of exact exchange at short range, with spin. DFT starts from a learned potential's guess (PET-MAD or PET-OMat) where that lies near the starting structure, and from the starting structure too where the guess goes far. A few collinear magnetic orders are tried wherever a moment survives, and the relaxation keeps the starting symmetry unless such an order lowers it. All this is at 0 K, for perfectly ordered crystals, without zero-point energy, spin–orbit coupling, a Hubbard U or long-range dispersion forces. Here r²SCAN relaxes each crystal first and searches its magnetic orders. HSEsol then relaxes it again on a coarser k-mesh, and its energy is corrected to the usual mesh by the change that r²SCAN shows between the two. In HSE06, where we tested it, that leaves an error of about 2 meV per atom in an insulator, and up to 20 in a metal. Where both functionals give a crystal no moments and a gap of over 0.15 eV, and r²SCAN shows that the coarser mesh displaces its structure, that is corrected in the same way.", "caveats": ["HSEsol keeps HSE06's screening length, which HSE06's authors chose partly by its agreement with 13 solids' measured band gaps, and this crystal may have been among them."]}, "values": {"volume_Å3_per_atom": 30.18, "density_g_per_cm3": 3.28, "formation_energy_eV_per_atom": -1.478, "band_gap_eV": 4.07, "least_direct_gap_eV": 4.09, "magnetic_order": "none"}, "structure": {"cell": {"a": 19.346, "b": 18.275, "c": 6.147, "beta": 90.64}, "sites": [["Ta", "4g", 0, 0.1074, 0], ["Ta", "8j", 0.1669, 0.3926, 0.4783], ["Cl", "4i", 0.0483, 0, 0.2125], ["Cl", "4i", 0.2849, 0, 0.7308], ["Cl", "4i", 0.3813, 0, 0.3128], ["Cl", "8j", 0.0527, 0.1849, 0.2324], ["Cl", "8j", 0.0712, 0.405, 0.2579], ["Cl", "8j", 0.0957, 0.0949, 0.7864], ["Cl", "8j", 0.1142, 0.3152, 0.7073], ["Cl", "8j", 0.2197, 0.3151, 0.2494], ["Cl", "8j", 0.2373, 0.0949, 0.3015]], "relaxed_in": "HSEsol", "starting_structure": "a measured one from the Crystallography Open Database", "before_relaxation": {"space_group": "C2/m", "cell": {"a": 18.278, "b": 17.766, "c": 5.85, "beta": 90.62}, "sites": [["Ta", "4g", 0, 0.1106, 0], ["Ta", "8j", 0.1667, 0.3893, 0.4772], ["Cl", "4i", 0.052, 0, 0.225], ["Cl", "4i", 0.2806, 0, 0.7446], ["Cl", "4i", 0.3858, 0, 0.3014], ["Cl", "8j", 0.056, 0.1915, 0.2408], ["Cl", "8j", 0.0651, 0.4019, 0.244], ["Cl", "8j", 0.1021, 0.0974, 0.7735], ["Cl", "8j", 0.1109, 0.3089, 0.7155], ["Cl", "8j", 0.2226, 0.3087, 0.2389], ["Cl", "8j", 0.2316, 0.0976, 0.2893]]}}, "measured": ["Measured at 193 K: a = 18.278 Å, b = 17.766 Å, c = 5.850 Å and β = 90.62° (Rabe and Müller, Zeitschrift für Kristallographie - New Crystal Structures 215, 1, 2000; COD 8101222). The relaxed volume is 14.4% larger. In the measured cell, the relaxed fractional coordinates put every atom within 0.15 Å of its measured place."], "notes_on_the_results": {"notes": ["Relaxed TaCl₅: space group C2/m, 36 atoms in the primitive cell, 30.18 Å³ per atom, 3.28 g/cm³", "Neighbours: Ta1 and Ta2 have 6 Cl at 2.25 to 2.53 Å [TaCl₆ octahedron, uneven bonds, angles 78 to 102°]. Cl1, Cl2 and Cl3 have 2 Ta at 2.53 Å (102° apart). Cl4, Cl5, Cl6, Cl7, Cl8 and Cl9 have 1 Ta at 2.25 to 2.29 Å. The shortest Ta–Ta distance is 3.92 Å.", "The strongest bonds, judged by their lengths, form separate Ta₂Cl₁₀ groups, and the shortest contact between those is Cl–Cl at 3.86 Å.", "Formation energy: −1.478 eV per atom, from bcc Ta (space group Im-3m) and Cl₂ molecules.", "Magnetism: no moments.", "r²SCAN had relaxed the crystal to 28.70 Å³ per atom.", "Band gap (HSEsol): 4.07 eV, indirect, from Γ to the zone-boundary point k = (1, 0, 0). The least direct gap is 4.09 eV, at Γ. On this structure r²SCAN's gap is 3.23 eV, and its least direct gap is 3.24 eV. Here k is in the reciprocal axes of the conventional cell."]}, "run_times": {"this_calculation": ["The learned potential PET-MAD, first guess at the structure, which DFT may not use (36 atoms): 17 s on 4 vCPUs (AMD EPYC).", "r²SCAN single point, 2 runs (36 atoms): 10 s (40 k-points) and 11 s (12 k-points, spin-polarised) on 16 vCPUs (AMD EPYC).", "r²SCAN single point (36 atoms, 4 k-points): 11 s on 4 vCPUs (AMD EPYC).", "r²SCAN relaxation, 2 runs (36 atoms): 15 s (40 k-points, 2 steps) and 24 s (12 k-points, 7 steps) on 16 vCPUs (AMD EPYC).", "HSEsol relaxation (36 atoms, 4 k-points, 6 steps): 9.9 min on 16 vCPUs (AMD EPYC).", "r²SCAN single point with band energies, 2 runs (36 atoms, 8 k-points): 10 s (bands at 20 k-points) and 12 s (bands at 24 k-points) on 16 vCPUs (AMD EPYC).", "HSEsol single point with band energies (36 atoms, 4 k-points, bands at 2 k-points): 2.4 min on 32 vCPUs (Intel Xeon).", "Together these used 4.3 vCPU-hours."]}}